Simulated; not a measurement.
{"formula": "Sc6Mg3O", "space_group": "R-3m", "property": "surface energy and work function", "of": {"face": "(0 1 -1 2)", "termination": "2 Mg, with Sc at 0.09 Å beneath it as cut"}, "method": {"name": "r²SCAN on a slab", "program": "dft", "known_error": "In our r²SCAN tests on four faces of Fe and Ni, work functions were 0.25 to 1.0 eV too low, and Fe's mean surface energy matched measurement; other magnets' are untested."}, "notes": ["The slab was started in the crystal's magnetic order, and no other was tried at the face.", "The surface stress is rough: in our test on one face of a metal, it went from 0.8 to 1.9 N/m with the mesh and the thickness.", "The slab is bare and stoichiometric. A learned potential (PET-OMat) chose its cut and starting positions, from which r²SCAN relaxed it. A reconstruction may have been missed, and no other thickness was tried."], "caution": "The crystal's structure or ground state is in some doubt; see the notes after the results.", "values": {"surface_energy_J_per_m2": 1.03, "work_function_eV": 3.15, "tensile_surface_stress_averaged_over_directions_N_per_m": 0.2, "outer_atoms_move_out_from_slab_middle_A": {"Mg": -0.21}}, "structure": {"cell": {"a": 9.685, "c": 15.794}, "sites": [["Sc", "18h", 0.1084, 0.8916, 0.4186], ["Sc", "18h", 0.1111, 0.8889, 0.0788], ["Mg", "18h", 0.1089, 0.8911, 0.7523], ["O", "3a", 0, 0, 0], ["O", "3b", 0, 0, 0.5]], "relaxed_in": "r²SCAN", "starting_structure": "a calculated one from the Alexandria database", "slab": {"atoms": 40, "thickness_A": 11.5, "surface_cell": {"a": 7.68, "b": 9.69, "gamma": 90.0}}}, "ground_state": {"method": "r²SCAN", "program": "dft", "energy_above_hull_meV_per_atom": 82, "magnetic_order": "ferromagnetic", "kind_of_order_is_decided_in_this_method": false}, "notes_on_the_results": {"notes": ["The cut breaks 21.5 Sc–Mg (3.24 to 3.27 Å), 10.8 Sc–Sc (3.23 to 3.33 Å) and 8.1 Mg–Mg (3.16 to 3.21 Å) bonds per nm², for the two new faces together.", "The remaining notes are on the crystal's structure and ground state.", "The magnetic order is undecided, since the lowest states are too close to rank with confidence. DFT often gives a metal weak moments that the real one lacks, so this one's may not be real."]}, "run_times": {"this_property": ["The learned potential PET-OMat, first guess at the structure, which DFT may not use (20 atoms): 11 s on 4 vCPUs (AMD EPYC).", "The learned potential PET-OMat, screening and relaxations of candidate slabs, 4 runs: from 59 s (at most 96 atoms, 1 face) to 4.6 min (at most 96 atoms, 11 faces) on 16 vCPUs (AMD EPYC), summing to 9.4 min.", "r²SCAN relaxation in a fixed cell, 4 runs (spin-polarised, cell with vacuum): from 2.1 min (40 atoms, 16 k-points, 5 steps) to 8.5 min (80 atoms, 12 k-points, 7 steps) on 16 vCPUs (AMD EPYC), summing to 22 min.", "r²SCAN relaxation in a fixed cell (40 atoms, 20 k-points, spin-polarised, cell with vacuum, 5 steps): 9 s on one H100 GPU.", "r²SCAN single point, 3 runs (spin-polarised): from 7 s (20 atoms, 576 k-points) to 23 s (80 atoms, 32 k-points, cell with vacuum) on one H100 GPU, summing to 41 s.", "r²SCAN single point, 7 runs (spin-polarised): from 2.0 min (20 atoms, 468 k-points) to 7.2 min (80 atoms, 24 k-points, cell with vacuum) on 16 vCPUs, summing to 31 min.", "Together these used 17 vCPU-hours and 50 s of an H100.", "These runs were for 5 cuts of its faces together."]}}